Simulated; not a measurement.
{"formula": "La2Rh3AuGe4", "space_group": "P-4m2", "property": "electric field gradients and quadrupole couplings", "method": {"name": "r²SCAN", "program": "dft", "known_error": "These runs use's own PAW data, which differ from the ground state's."}, "notes": ["The gradients are for atoms at rest. Vzz is the tensor's principal value of largest size. A coupling is the size of eQVzz/h, for the isotope's tabulated quadrupole moment Q (Stone, IAEA, INDC(NDS)-0833, 2021). A site's number counts its element's sites in the structure's order.", "Spin–orbit coupling is left out, which can move the gradients at and beside Au. In our tests it moved some heavy elements' by next to nothing, and Bi's in Bi₂Se₃ by over half."], "structure": {"cell": {"a": 4.36, "c": 10.093}, "sites": [["La", "2g", 0, 0.5, 0.2592], ["Rh", "1a", 0, 0, 0], ["Rh", "2g", 0, 0.5, 0.6204], ["Au", "1b", 0.5, 0.5, 0], ["Ge", "1c", 0.5, 0.5, 0.5], ["Ge", "1d", 0, 0, 0.5], ["Ge", "2g", 0, 0.5, 0.8624]], "relaxed_in": "r²SCAN", "starting_structure": "a calculated one from the Alexandria database"}, "values": {"sites": {"La": {"Vzz_1e21_V_per_m2": 3.72, "asymmetry": 0.46, "isotope": "139La", "quadrupole_coupling_size_MHz": 18.5, "highest_NQR_line_MHz": 3.89}, "Rh1": {"Vzz_1e21_V_per_m2": null}, "Rh2": {"Vzz_1e21_V_per_m2": -1.82, "asymmetry": 0.61}, "Au": {"Vzz_1e21_V_per_m2": 5.98, "asymmetry": 0.0, "Vzz_axis": "along c", "isotope": "197Au", "quadrupole_coupling_size_MHz": 79.1, "highest_NQR_line_MHz": 39.6}, "Ge1": {"Vzz_1e21_V_per_m2": -7.0, "asymmetry": 0.0, "isotope": "73Ge", "quadrupole_coupling_size_MHz": 33.2, "highest_NQR_line_MHz": 5.53}, "Ge2": {"Vzz_1e21_V_per_m2": -7.1, "asymmetry": 0.0, "isotope": "73Ge", "quadrupole_coupling_size_MHz": 33.7, "highest_NQR_line_MHz": 5.61}, "Ge3": {"Vzz_1e21_V_per_m2": 3.7, "asymmetry": 0.44, "isotope": "73Ge", "quadrupole_coupling_size_MHz": 17.5, "highest_NQR_line_MHz": 2.87}}}, "ground_state": {"method": "r²SCAN", "program": "dft", "energy_above_hull_meV_per_atom": 57, "magnetic_order": "none"}, "notes_on_the_results": {"notes": ["In 10²¹ V/m², Vzz comes out as +0.05 (asymmetry 0.00) at Rh1. That isn't given as a value, since it changes much with the k-points.", "By Löwdin's projections in the DFT code, Au's d orbitals hold 9.54 electrons, and dxy + dx²−y² − (dxz + dyz)/2 − dz² is +0.01, with z along the axis of Vzz. These counts move charge from anions to cations, so they compare only between sites with like neighbours, and to about 0.03 electron. A positive imbalance makes Vzz more positive, but uneven p orbitals, which aren't counted, often outweigh it.", "The gradient at Au is less sure than the known error says. Those of linear gold(I) were 11 to 38% too small, and those of square-planar gold(III) up to 1.9 mm/s off, most of all where the measured one is near zero.", "At La, Rh2, Ge1, Ge2 and Ge3, a coarser mesh of k-points may change the gradient by up to a quarter, or by 0.04 × 10²¹ V/m² where it is small."]}, "run_times": {"this_property": ["r²SCAN single point with electric field gradients (10 atoms, 2,028 k-points): 3.0 min on 4 vCPUs (Intel Xeon).", "r²SCAN single point with electric field gradients on a coarser k-mesh as a check (10 atoms, 968 k-points): 93 s on 4 vCPUs (Intel Xeon).", "r²SCAN single point (10 atoms, 486 k-points): 46 s on 4 vCPUs (AMD EPYC).", "Together these used 21 vCPU-minutes."]}}